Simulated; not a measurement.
{"formula": "Rb2KF3", "space_group": "Immm", "property": "spin–orbit splittings at the band edges", "method": {"name": "r²SCAN with spin–orbit coupling", "program": "dft", "known_error": "In our tests on 11 semiconductors with no atom heavier than tellurium, r²SCAN's split-off energies were typically 5% under the measured ones (in Carrier and Wei, arXiv:cond-mat/0403409), while its gaps are usually too narrow, and its spin splittings have had only one test against measurement (Sakano et al., arXiv:1205.3005)."}, "notes": ["The bands, and so the gap, were made self-consistent with spin–orbit coupling, with no atom moved.", "The crystal has an inversion, which with time reversal keeps every level twofold, so no band's spins are split.", "Coordinates of k are in the reciprocal axes of the conventional cell.", "The remaining notes are on the crystal's structure and ground state.", "The gap of a halide in r²SCAN is typically 25 to 35% too narrow, by our tests."], "structure": {"cell": {"a": 3.901, "b": 5.544, "c": 11.75}, "sites": [["Rb", "4i", 0, 0, 0.3325], ["K", "2a", 0, 0, 0], ["F", "2d", 0.5, 0, 0.5], ["F", "4j", 0.5, 0, 0.1567]], "relaxed_in": "r²SCAN", "starting_structure": "a calculated one from the Alexandria database"}, "values": {"r²SCAN_gap_without_the_coupling_eV": 6.49, "r²SCAN_gap_with_the_coupling_eV": 6.49, "valence_top_at": "zone-boundary point k = (0, 0, 1)", "conduction_bottom_at": "Γ", "valence_spin_splitting_meV": 0, "valence_spin_splitting_coefficient_α_eV_Å": 0, "conduction_spin_splitting_meV": 0, "conduction_spin_splitting_coefficient_α_eV_Å": 0}, "ground_state": {"method": "r²SCAN", "program": "dft", "energy_above_hull_meV_per_atom": 6, "magnetic_order": "none"}, "notes_on_the_results": {"notes": ["Without the coupling, neither edge is a threefold level that lies clear of the other bands, so no split-off energy is given."]}, "run_times": {"this_property": ["r²SCAN+SOC single point with band energies (6 atoms, 64 k-points, with a search for the band edges over many further k-points): 6 s on 16 vCPUs (Intel Xeon)."]}}